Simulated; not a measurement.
{"formula": "LiRhP2O7", "space_group": "P2_1", "property": "relaxed structure and formation energy", "method": {"name": "r²SCAN", "program": "dft", "known_error": "On oxides and halides in our tests, it missed measured formation enthalpies by 0.07 eV per atom and volumes by 1% on average. Its competing phases and elements may have used any of our builds. Put on one zero, their energies agreed within 0.13 meV per atom in nine of ten, but about one magnetic run in fifty ended in another state."}, "notes": ["A learned potential took the relaxation's first steps, and DFT finished it. No distortion of lower symmetry was looked for, except any that an order of spins or orbitals brings, so the crystal may be unstable against one.", "The hull is built from a list of measured and predicted phases of these elements, in the same method. Most of those were relaxed by a learned potential and then loosely by DFT, which in a few left the potential's cell as it was.", "In our tests the cohesive energies of 22 transition metals missed by 0.4 eV per atom on average, and a compound carries its elements' errors in proportion.", "A label such as P1 counts that element's sites, in the structure's order.", "The formation energy is relative to bcc Li, fcc Rh, black P (measured enthalpies usually start from red P or else from white P, which lies higher) and O₂ molecules.", "Our list of phases has no other structure of this formula, so none was compared.", "In our tests on compounds of Rh, Ir, Pd, Pt or Au with oxygen or a halogen, the gap in r²SCAN was typically 30 to 50% narrower than HSE06's, which may itself be too wide."], "structure": {"cell": {"a": 4.786, "b": 8.089, "c": 6.989, "beta": 108.57}, "sites": [["Li", "2a", 0.18, 0, 0.1803], ["Rh", "2a", 0.2141, 0.6356, 0.2237], ["P", "2a", 0.2076, 0.9205, 0.5865], ["P", "2a", 0.4029, 0.3157, 0.024], ["O", "2a", 0.0692, 0.449, 0.3571], ["O", "2a", 0.1306, 0.8328, 0.384], ["O", "2a", 0.1965, 0.1678, 0.9823], ["O", "2a", 0.2423, 0.4811, 0.0033], ["O", "2a", 0.3807, 0.0786, 0.5851], ["O", "2a", 0.3894, 0.8219, 0.1011], ["O", "2a", 0.4106, 0.7897, 0.7448]], "relaxed_in": "r²SCAN", "before_relaxation": {"source": "a guess, made by putting other elements into another crystal's structure, and relaxing or resizing it with learned potentials", "space_group": "P2_1", "cell": {"a": 4.781, "b": 8.092, "c": 6.979, "beta": 108.17}, "sites": [["Li", "2a", 0.179, 0, 0.1806], ["Rh", "2a", 0.2138, 0.6355, 0.2228], ["P", "2a", 0.2094, 0.9201, 0.5873], ["P", "2a", 0.4032, 0.3154, 0.0248], ["O", "2a", 0.0693, 0.4485, 0.3574], ["O", "2a", 0.1368, 0.8336, 0.3845], ["O", "2a", 0.1956, 0.168, 0.9824], ["O", "2a", 0.2425, 0.4807, 0.0038], ["O", "2a", 0.3814, 0.0792, 0.5883], ["O", "2a", 0.3861, 0.8217, 0.0995], ["O", "2a", 0.4116, 0.7887, 0.7445]]}}, "values": {"formation_energy_eV_per_atom": -2.065, "energy_above_hull_meV_per_atom": 0, "cohesive_energy_eV_per_atom": 5.13, "band_gap_eV": 1.94, "gap_is_direct": false, "least_direct_gap_eV": 2.02, "density_g_per_cm3": 3.67, "volume_Å3_per_atom": 11.66, "magnetic_order": "none", "dimensions_of_bonding": 3, "is_polar": true, "nearest_neighbours_Å": {"P–O": 1.52, "Li–O": 1.93, "Rh–O": 2.01}, "neighbours": {"Li": "5 O (4 at 1.93 to 2.03 and 1 at 2.76 Å) [1 more O at 2.99 Å]", "Rh": "6 O at 2.01 to 2.06 Å [RhO₆ octahedron, angles 80 to 100°]", "P1 and P2": "4 O at 1.52 to 1.61 Å", "O1": "1 P at 1.52 Å and 1 Rh at 2.01 Å (P–O–Rh 134°)", "O2, O3, O4 and O6": "1 P at 1.52 to 1.53 Å, 1 Li at 1.93 to 2.03 Å and 1 Rh at 2.02 to 2.06 Å", "O5": "1 P at 1.53 Å, 1 Rh at 2.03 Å (P–O–Rh 126°) and 1 Li at 2.76 Å", "O7": "2 P at 1.59 and 1.61 Å (129° apart)"}, "shortest_distances_of_other_pairs_Å": {"Li–P": 2.87, "Li–Rh": 2.96}, "lowest_mixture_of_other_formulas": [{"formula": "RhPO4", "space_group": "Imma", "share_of_atoms": 0.545, "formation_energy_eV_per_atom": -1.72, "structure_is_from": "the Materials Project"}, {"formula": "LiPO3", "space_group": "P2/c", "share_of_atoms": 0.455, "formation_energy_eV_per_atom": -2.458}], "energy_above_that_mixture_meV_per_atom": -10}, "notes_on_the_results": {"notes": ["Through its 5 O, Li shares edges with 2 Rh and 1 P, and corners with 1 Rh and 3 P. Through its 6 O, Rh shares edges with 2 Li, and corners with 1 Li and 6 P. Through its 4 O, P1 shares an edge with 1 Li, and corners with 3 Rh and 1 P (P–O–P 129°). Through its 4 O, P2 shares corners with 3 Li, 3 Rh and 1 P (P–O–P 129°).", "The relaxed crystal is itself among the listed phases, one built by analogy with a form of LiFeP₂O₇.", "No moments survive from a start with parallel spins.", "The band gap is indirect, from the zone-boundary point k = (0.5, 0, −0.5) to a point near k = (0.27, 0, 0.23). The least direct gap lies at a point near k = (0.29, 0, 0.29). Here k is in the reciprocal axes of the conventional cell."]}, "run_times": {"relaxation_and_ground_state": ["The learned potential PET-MAD, first guess at the structure, which DFT may not use (22 atoms): 13 s on 4 vCPUs (Intel Xeon).", "r²SCAN single point (22 atoms, 40 k-points, spin-polarised): 21 s on 4 vCPUs (AMD EPYC).", "r²SCAN single point (22 atoms, 144 k-points): 18 s on 16 vCPUs (Intel Xeon).", "r²SCAN relaxation (22 atoms, 40 k-points, 6 steps): 12 s on 16 vCPUs (AMD EPYC).", "r²SCAN single point with band energies, 2 runs (22 atoms, 40 k-points): 7 s (bands at 32 k-points) and 38 s (bands at 109 k-points) on 16 vCPUs.", "Together these used 22 vCPU-minutes."]}}